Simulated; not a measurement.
{"material": "amorphous Sb₂₂Ge₂₀Se₅₈", "family": "selector and phase-change alloys", "design": {"base": "Se", "second": "Ge", "second_percent": 20, "third": "Sb", "third_percent": 22, "fourth": null, "fourth_percent": 0}, "nominal_atomic_percent": {"Ge": 20.0, "Sb": 22.0, "Se": 58.0}, "method": "One cell of this glass, which learned potentials quenched from the melt and DFT then relaxed. One cell's values scatter about the glass's. The melts were cooled under a load, which was chosen to bring six trial glasses near their measured densities. So fast a quench leaves more disorder than a real glass has, and the composition may really crystallise or unmix. VASP then calculated the cells in r²SCAN+rVV10 at one k-point, without spin. A learned potential proposes how the ions follow a strain or a field, and directions in which it slides are pinned. That can leave one cell's modulus a fifth too high. The moduli are Voigt's averages, an upper bound. Neighbours are counted within 0.4 Å of the sum of their covalent radii but not across four-membered rings, and their means are over the atoms. The mean bond length averages each kind of bond's median. The formation energy is from the elements' crystals and molecules, with no correction. The electrons' responses are plain r²SCAN's. The spectrum is of independent electrons on a finer mesh, with the empty bands raised by HSE06's shift. Tauc's line is fitted where α is 100,000 to 400,000 per cm. The index is at 1550 nm, from that spectrum alone. The index leaves out the defects' absorption, below the Tauc gap or under 0.25 eV in r²SCAN. A nearly gapless cell's index can be a fifth from the others'.", "check_against_measurements": {"summary": "Against measurements on chalcogenide films and glasses, this method's mean error, and its root-mean-square error in a change, were: density 3% low and 4% (32 cases, and 1 with no value); Young's modulus 14% low and 20% (32 cases); index 7% high and 11% (18 cases); dielectric constant κ 4% high and 24% (8 cases, and 2 with no value); Tauc gap 22% low and 29% (27 cases). Over amorphous materials of all sorts, they were 1% high and 2% for 50 bond lengths, and 1% high and 13% for 53 coordination numbers. Between like materials the Tauc gap did no better than predicting no change. There were too few cases to judge dielectric constant κ. No formation energy or thermal conductivity was compared.", "properties": {"density": {"bar": "met", "least_change_taken_as_resolved": "10%"}, "Young's modulus": {"bar": "missed, with an error in a change of 20%, against a bar of 13% and 44% for predicting no change", "least_change_taken_as_resolved": "22%"}, "refractive index": {"bar": "missed, with an error in a change of 11%, against a bar of 3.5% and 22% for predicting no change", "least_change_taken_as_resolved": "13%"}, "mean bond length": {"bar": "missed, with an error in a change of 2.7% among films, against a bar of 2% and 22% for predicting no change", "least_change_taken_as_resolved": "4%"}, "mean coordination number": {"bar": "missed, with an error in a change of 13% (15% among films), against a bar of 10% and 69% for predicting no change", "least_change_taken_as_resolved": "17%"}}, "failed": {"Tauc gap, between like materials": "an error in a change of 29%, against a bar of 9% and 24% for predicting no change"}}, "atoms_in_the_cell": {"Ge": 20, "Sb": 22, "Se": 58}, "density_g_per_cm3": 4.796, "youngs_modulus_gpa": 18.19, "mean_coordination": 2.66, "mean_bond_length_angstrom": 2.527, "formation_energy_ev_per_atom": -0.172, "bulk_modulus_gpa": 14.146, "shear_modulus_gpa": 7.074, "failures": [], "structure_from_the_learned_potential": {"cubic_cell_side_angstrom": 14.304, "positions_angstrom": {"Ge": [[10.505, 1.66, 2.275], [7.867, 5.771, 3.932], [6.013, 8.661, 5.167], [11.089, 5.755, 2.592], [11.702, 12.227, 5.331], [8.56, 8.157, 11.534], [11.987, 6.933, 11.124], [3.041, 4.066, 12.212], [13.851, 4.609, 4.637], [7.007, 11.506, 2.368], [11.945, 3.539, 13.857], [0.881, 12.273, 3.882], [1.874, 1.869, 9.502], [2.846, 10.444, 10.926], [10.601, 12.025, 7.609], [12.82, 11.771, 1.166], [9.051, 14.015, 7.604], [11.931, 0.243, 9.395], [2.841, 0.611, 2.362], [9.253, 4.634, 11.06]], "Sb": [[7.312, 6.692, 6.387], [4.63, 13.167, 0.09], [13.591, 9.077, 5.664], [5.912, 5.819, 9.846], [7.616, 3.037, 5.919], [10.166, 13.501, 13.8], [6.138, 10.202, 9.88], [5.343, 1.249, 8.457], [7.58, 2.272, 13.416], [10.35, 8.471, 6.937], [7.823, 7.494, 1.862], [1.234, 5.974, 7.447], [0.532, 6.48, 13.036], [1.914, 7.895, 4.124], [11.495, 2.408, 6.545], [3.775, 4.439, 2.82], [5.3, 12.563, 5.33], [4.408, 0.539, 12.023], [1.94, 10.3, 2.39], [13.236, 1.965, 11.04], [14.168, 10.087, 12.427], [4.316, 7.194, 0.311]], "Se": [[10.78, 8.997, 11.182], [11.459, 12.282, 9.848], [0.773, 3.908, 12.898], [11.012, 5.353, 9.635], [6.785, 13.354, 8.137], [2.101, 13.428, 0.667], [10.382, 7.777, 1.603], [1.827, 4.442, 5.357], [13.364, 12.439, 13.225], [2.246, 14.113, 4.548], [7.804, 7.599, 9.335], [12.126, 6.222, 13.374], [1.883, 2.758, 2.046], [2.044, 8.372, 6.765], [12.656, 9.047, 8.073], [7.084, 0.357, 11.812], [5.188, 0.66, 1.957], [4.464, 12.126, 10.599], [2.232, 6.217, 1.528], [13.573, 13.484, 2.626], [4.495, 7.529, 3.692], [8.439, 6.117, 12.761], [11.98, 0.892, 0.349], [7.491, 3.729, 9.772], [5.395, 1.808, 5.91], [9.387, 1.031, 5.459], [10.432, 11.669, 1.303], [2.394, 10.02, 13.225], [10.163, 5.504, 4.733], [1.172, 0.62, 11.385], [8.441, 0.592, 0.999], [7.81, 9.415, 3.705], [10.1, 3.989, 1.237], [13.058, 5.951, 6.467], [7.706, 12.674, 4.442], [0.71, 11.014, 10.116], [14.27, 7.128, 10.519], [10.117, 2.726, 12.268], [12.878, 2.475, 4.292], [5.624, 5.087, 0.949], [7.184, 3.53, 3.431], [14.207, 3.096, 8.907], [13.461, 5.824, 2.59], [5.131, 5.63, 7.368], [7.099, 9.774, 12.379], [12.786, 0.261, 7.113], [4.396, 2.673, 13.528], [8.903, 10.373, 7.82], [13.662, 9.641, 1.694], [9.786, 1.362, 9.16], [11.122, 9.714, 4.739], [5.108, 10.26, 6.622], [14.14, 11.655, 6.042], [3.374, 3.728, 9.866], [4.624, 11.369, 3.106], [2.899, 0.402, 7.968], [3.439, 6.423, 12.233], [4.004, 8.687, 9.803]]}}, "structure_relaxed_by_dft": {"cubic_cell_side_angstrom": 14.448, "positions_angstrom": {"Ge": [[10.805, 1.834, 2.385], [8.01, 5.664, 3.886], [6.016, 8.352, 5.336], [11.262, 5.674, 2.649], [12.011, 12.962, 5.677], [8.635, 8.344, 11.452], [12.012, 6.969, 11.081], [3.021, 4.12, 12.326], [14.012, 4.639, 4.79], [7.414, 11.137, 2.438], [12.237, 3.236, 13.334], [1.047, 12.446, 4.007], [1.859, 1.768, 9.96], [2.857, 10.62, 11.107], [10.538, 12.254, 7.679], [13.094, 11.985, 1.266], [8.985, 14.215, 7.402], [11.638, 0.332, 9.566], [3.028, 0.586, 2.352], [9.234, 4.737, 11.094]], "Sb": [[7.227, 6.167, 6.463], [4.791, 13.373, 14.36], [13.641, 9.417, 5.601], [5.887, 6.102, 10.106], [7.248, 3.186, 6.015], [10.377, 13.786, 14.113], [6.148, 10.441, 9.917], [5.174, 1.33, 8.468], [7.7, 2.215, 13.821], [10.377, 8.699, 6.72], [8.098, 7.442, 1.865], [1.33, 6.018, 7.489], [0.346, 6.453, 13.102], [1.927, 7.957, 4.191], [11.44, 2.374, 6.488], [3.954, 4.533, 2.817], [5.53, 12.486, 5.036], [4.455, 0.713, 12.072], [1.99, 10.417, 2.504], [13.215, 1.39, 11.411], [14.283, 10.226, 12.617], [4.225, 7.257, 0.281]], "Se": [[10.888, 9.096, 11.142], [11.2, 12.501, 9.977], [0.788, 3.896, 13.132], [10.896, 5.502, 9.566], [6.669, 13.638, 7.762], [2.269, 13.472, 0.736], [10.651, 7.744, 1.675], [1.878, 4.525, 5.36], [13.638, 12.615, 13.47], [2.521, 14.22, 4.585], [7.741, 7.836, 9.303], [12.098, 6.071, 13.249], [2.088, 2.725, 2.055], [2.055, 8.44, 6.771], [12.637, 9.232, 7.982], [7.351, 0.253, 12.339], [5.363, 0.616, 1.868], [4.477, 12.313, 10.874], [2.253, 6.141, 1.518], [13.895, 13.679, 2.737], [4.468, 7.574, 3.639], [8.515, 6.323, 12.747], [12.266, 1.026, 0.392], [7.393, 3.944, 9.834], [4.837, 2.353, 6.1], [9.779, 0.745, 5.257], [10.739, 12.003, 1.544], [2.353, 10.072, 13.376], [10.274, 5.439, 4.782], [1.723, 0.601, 12.004], [8.711, 0.616, 1.273], [7.958, 9.083, 3.975], [10.343, 4.015, 1.234], [13.242, 5.892, 6.654], [8.014, 12.598, 4.353], [0.693, 11.148, 10.321], [14.32, 7.177, 10.568], [9.995, 2.741, 12.221], [13.1, 2.493, 4.395], [5.736, 5.273, 0.926], [7.258, 3.42, 3.424], [14.229, 2.86, 9.552], [13.631, 5.877, 2.772], [4.863, 5.991, 7.758], [7.236, 10.008, 12.35], [12.904, 0.346, 7.413], [4.52, 2.839, 13.596], [8.895, 10.546, 7.727], [13.877, 9.828, 1.841], [9.596, 1.48, 8.955], [11.267, 10.098, 4.703], [5.249, 10.275, 6.513], [0.041, 11.879, 6.172], [3.321, 3.704, 9.989], [4.946, 11.271, 2.763], [2.763, 0.385, 8.23], [3.3, 6.502, 12.331], [3.999, 8.932, 9.886]]}}, "run_times": ["melt and quench on a learned NEP in LAMMPS, and an anneal on PET-MAD-S 1.6, 6 runs (100 atoms): 842 to 868 s each on 4 vCPUs (AMD EPYC).", "r²SCAN+rVV10 relaxation in VASP, 6 runs (100 atoms): 907 to 1,807 s each on 16 vCPUs (AMD EPYC, Intel Xeon).", "r²SCAN response to a field in VASP, 4 runs (100 atoms): 1,344 to 3,340 s each on 16 vCPUs (AMD EPYC, Intel Xeon).", "r²SCAN+rVV10 force constants in VASP, 3 runs (100 atoms): 449 to 836 s each on 16 vCPUs (AMD EPYC, Intel Xeon).", "r²SCAN+rVV10 elastic constants in VASP, 6 runs (100 atoms): 702 to 1,166 s each on 16 vCPUs (Intel Xeon).", "HSE06 levels in VASP, 4 runs (100 atoms): 146 to 180 s each on 16 vCPUs (Intel Xeon).", "r²SCAN optical spectrum in VASP, 4 runs (100 atoms): 351 to 635 s each on 16 vCPUs (AMD EPYC, Intel Xeon)."]}